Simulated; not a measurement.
{"formula": "Nd2CuO4", "space_group": "I4/mmm", "property": "the band gap in LAK, TASK, mTASK or HLE17, semilocal stand-ins for a hybrid", "method": {"name": "a meta-GGA made for gaps, starting from the crystal as relaxed in r²SCAN+U (U = 3 eV on Cu)", "program": "VASP 6.6.1", "settings": {"functional": "LAK"}, "run_in": "LAK", "in_general": "Each meta-GGA is self-consistent on the ground state's structure and magnetic order, without spin–orbit coupling. In our tests against measured gaps, mean errors for s–p semiconductors and wide-gap insulators were: TASK +0.1 and −0.5 eV, mTASK +0.4 and +0.5, LAK −0.2 and −2.4, HLE17 −0.3 and −1.7, and r²SCAN −0.6 and −2.5. All were low for oxides with empty d shells, and TASK averaged −0.7 in oxides and fluorides. VASP gives the levels, and our own scripts find the band edges. Any check in GPAW calls Libxc through a wrapper of our own for LAK and HLE17, and makes some of its PAW files afresh.", "caveats": ["Our PAW files hold the 4f electrons of Nd in the core, as those of a trivalent ion, so its 4f moments and levels are left out unless a method treats that shell by name."]}, "values": {"band_gap_in_LAK_in_eV": 0.71, "excess_of_the_least_direct_gap_over_the_band_gap_in_LAK_in_eV": 0.5}, "structure": {"cell": {"a": 3.957, "c": 12.247}, "sites": [["Nd", "4e", 0, 0, 0.351], ["Cu", "2a", 0, 0, 0], ["O", "4c", 0, 0.5, 0], ["O", "4d", 0, 0.5, 0.25]], "relaxed_in": "r²SCAN+U (U = 3 eV on Cu)", "starting_structure": "a measured one from the Crystallography Open Database"}, "notes_on_the_results": {"notes": ["Band gap in LAK, by VASP, on the structure and in the magnetic order that r²SCAN+U gave: 0.71 eV, indirect. The least direct gap is 1.21 eV. That is in the zone of the magnetic cell, which is twice as large as the crystal's primitive cell and folds its bands. It has no U, but was started by a run in r²SCAN with one, in the ground state's filling of the d orbitals, and kept that filling.", "Band gap in r²SCAN+U itself, by our DFT code in the ground state: 0.85 eV, indirect.", "Moments within atomic spheres in LAK: Cu 0.56 μB (r²SCAN+U has 0.56)."]}, "run_times": {"this_calculation": ["VASP, LAK ground state and band-edge search, including its r²SCAN+U start (14 atoms, 120 k-points, spin-polarised): 25 min on 16 vCPUs (Intel Xeon)."]}}